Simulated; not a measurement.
{"formula": "AgPF6", "space_group": "Fm-3m", "property": "Seebeck coefficient against doping and temperature", "of": {"carriers": "holes"}, "method": {"name": "Boltzmann equation at a constant relaxation time, on HSE06's bands with spin–orbit coupling, as our own script fitted them to its levels and r²SCAN's", "program": "The DFT code and BoltzTraP2 26.3.1", "known_error": "In our only tests with gaps over 1 eV in r²SCAN, on three oxides and TiCoSb, whose gaps reach 2.2 eV, it fell short of all 14 measured coefficients, typically by a third."}, "notes": ["BoltzTraP2 interpolated the bands from 32 k-points that symmetry leaves distinct, and misses further points near the edges by about 1 meV.", "Each mass is that of one parabolic band with as many holes and the same conductivity or Seebeck coefficient.", "While one sign of carrier conducts, the coefficient depends on how the relaxation time changes with energy, and not on its length. The second set of values has scattering in proportion to the density of states, which in doped crystals missed measurements by more, nearly always falling short, and sometimes had the wrong sign.", "Doping only moves the Fermi level in the static crystal's bands, which is crude at 10²¹ per cm³. Phonon drag and polarons are left out, and whether the crystal can be so doped or so heated isn't calculated.", "The remaining notes are on the crystal's structure and ground state.", "r²SCAN puts Cu's and Ag's filled d levels too high, so such a compound's gap is typically 1 to 2 eV too narrow, and can close."], "caution": "Some of these results are doubtful; see the notes after them.", "structure": {"cell": {"a": 8.142}, "sites": [["Ag", "4a", 0, 0, 0], ["P", "4b", 0.5, 0.5, 0.5], ["F", "24e", 0.3014, 0, 0]], "relaxed_in": "r²SCAN", "starting_structure": "a calculated one from the Materials Project"}, "values": {"net_doping_per_cm3": [1e+18, 1e+19, 1e+20, 1e+21], "seebeck_coefficient_microvolt_per_K": {"300 K": [828, 630, 431, 231], "600 K": [863, 664, 466, 266], "900 K": [878, 680, 481, 281]}, "seebeck_coefficient_with_scattering_by_density_of_states_microvolt_per_K": {"300 K": [816, 617, 419, 220], "600 K": [866, 668, 469, 270], "900 K": [886, 687, 489, 289]}, "conductivity_over_relaxation_time_1e18_per_ohm_m_s": {"300 K": [0.003, 0.03, 0.3, 2.9], "600 K": [0.0019, 0.019, 0.19, 1.8], "900 K": [0.0013, 0.013, 0.13, 1.3]}, "fermi_level_below_the_valence_band_top_eV": {"300 K": [-0.2, -0.14, -0.09, -0.02], "600 K": [-0.45, -0.33, -0.21, -0.09], "900 K": [-0.71, -0.53, -0.35, -0.17]}, "conductivity_mass_in_electron_masses": {"300 K": [9.3, 9.3, 9.4, 9.8], "600 K": [15, 15, 15, 16], "900 K": [21, 21, 21, 22]}, "seebeck_mass_in_electron_masses": {"300 K": [13, 13, 13, 12], "600 K": [8.7, 8.7, 8.7, 8.3], "900 K": [6.5, 6.5, 6.5, 6.3]}, "highest_power_factor_over_relaxation_time_1e10_W_per_m_K2_s": {"300 K": 15, "600 K": 13, "900 K": 10}, "doping_at_that_power_factor_per_cm3": {"300 K": 1e+21, "600 K": 1e+21, "900 K": 1e+21}, "seebeck_coefficient_at_that_power_factor_microvolt_per_K": {"300 K": 231, "600 K": 266, "900 K": 281}, "gap_of_these_bands_eV": 5.36}, "ground_state": {"method": "r²SCAN", "program": "dft", "energy_above_hull_meV_per_atom": 34, "magnetic_order": "none"}, "notes_on_the_results": {"notes": ["The holes are so heavy that they may hop rather than move in bands, which the calculation assumes.", "The bands are r²SCAN's, corrected by a fit to HSE06's own levels at 39 k-points. Near the edges the fit misses a point that is left out of it by about 1 meV, on average.", "The bands have a gap of 5.36 eV, against a gap of 3.80 eV in r²SCAN with spin–orbit coupling.", "Within 0.3 eV of their top, the valence bands have maxima at X (one valley) and at Γ (one valley, 0.01 eV lower). Valleys with a barrier of under 15 meV between them count as one.", "The highest power factor is sought among the dopings of 10¹⁷ to 10²¹ per cm³ that give the coefficient the carriers' own sign, and leave the Fermi level within 0.5 eV of the gap. At 300, 600 and 900 K it is still rising at one of those limits.", "The remaining notes are on the crystal's structure and ground state.", "The crystal lies 34 meV per atom above another structure of this formula, one from Alexandria in space group R-3."]}, "run_times": {"this_property": ["r²SCAN+SOC single point with band energies, 3 runs (8 atoms, 4×4×4 k-mesh): from 7 s (bands at 2 k-points) to 9 s (bands at 20 k-points) on 4 vCPUs (AMD EPYC), summing to 23 s.", "r²SCAN+SOC single point with band energies (8 atoms, 4×4×4 k-mesh, bands at 42 k-points): 7 s on 16 vCPUs (AMD EPYC).", "Gaussian-process model of a hybrid's correction to the bands, 3 runs: 1 s each on 4 vCPUs (AMD EPYC), summing to 3 s.", "HSE06+SOC single point with band energies, 2 runs (8 atoms, 4×4×4 k-mesh, light settings): 33 s (bands at 13 k-points) and 34 s (bands at 18 k-points) on 16 vCPUs (AMD EPYC).", "BoltzTraP2, band interpolation and Boltzmann transport (8 atoms, 6 bands, 32 irreducible k-points): 5 s on 4 vCPUs (AMD EPYC).", "BoltzTraP2, band interpolation and search for valleys (8 atoms, 6 bands, 32 irreducible k-points): 3 s on 4 vCPUs (AMD EPYC).", "Together these used 22 vCPU-minutes."]}}